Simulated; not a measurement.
{"material": "amorphous Si₅₇N₄₃ at 2.342 g/cm³", "family": "covalent amorphous films", "design": {"base": "Si", "second": "N", "second_percent": 43, "third": null, "third_percent": 0, "fourth": null, "fourth_percent": 0, "packing": 84}, "nominal_atomic_percent": {"N": 43.0, "Si": 57.0}, "method": "One cell of this glass, which learned potentials quenched from the melt and DFT then relaxed. One cell's values scatter about the glass's. Springs hindered gas molecules from forming while it was hot, and where there is Si they also hinder any O from bonding to C or H. The density is an input. So fast a quench leaves far more dangling bonds than a real film has, and the composition may really crystallise or unmix. VASP then calculated the cells in r²SCAN+rVV10 at one k-point, without spin. A cell counts as relaxed if no force is over 0.15 eV/Å. A learned potential proposes how the ions follow a strain or a field, and directions in which it slides are pinned. That can leave one cell's modulus a fifth too high. The moduli are Voigt's averages, an upper bound. Neighbours are counted within 0.4 Å of the sum of their covalent radii but not across four-membered rings, and their means are over the atoms other than hydrogen. The mean bond length averages each kind of bond's median, and leaves out bonds to hydrogen. The formation energy is from the elements' crystals and molecules, whose runs had their own cutoff and k-meshes, with no correction. The electrons' responses are plain r²SCAN's. The spectrum is of independent electrons on a finer mesh, with the empty bands raised by HSE06's shift. The index is at 633 nm, from ε∞ in a finite field, with that spectrum's dispersion. A defect's absorption can pull a cell's index below √ε∞.", "check_against_measurements": {"summary": "Against measurements on deposited films, at their measured densities, this method's mean error, and its root-mean-square error in a change, were: Young's modulus 15% high and 31% (9 cases, and 4 with no value); index 31% high and 76% (10 cases, and 7 with no value); dielectric constant κ 4% low and 23% (13 cases, and 1 with no value). Over amorphous materials of all sorts, they were 1% high and 2% for 50 bond lengths, and 1% high and 13% for 53 coordination numbers. The index did no better than predicting no change. No formation energy or thermal conductivity was compared.", "properties": {"Young's modulus": {"bar": "missed, with an error in a change of 31%, against a bar of 22% and 143% for predicting no change", "least_change_taken_as_resolved": "37%"}, "dielectric constant κ": {"bar": "missed, with an error in a change of 23%, against a bar of 15% and 40% for predicting no change", "least_change_taken_as_resolved": "27%"}, "mean bond length": {"bar": "missed, with an error in a change of 2.7% among films, against a bar of 2% and 22% for predicting no change", "least_change_taken_as_resolved": "4%"}, "mean coordination number": {"bar": "missed, with an error in a change of 13% (15% among films), against a bar of 10% and 69% for predicting no change", "least_change_taken_as_resolved": "17%"}}, "failed": {"refractive index": "an error in a change of 76%, against a bar of 3.5% and 18% for predicting no change"}}, "atoms_in_the_cell": {"N": 42, "Si": 56}, "density_g_per_cm3": 2.342, "youngs_modulus_gpa": 150.781, "mean_coordination": 3.408, "mean_bond_length_angstrom": 1.928, "formation_energy_ev_per_atom": -0.644, "pressure_gpa": -6.747, "bulk_modulus_gpa": 85.28, "shear_modulus_gpa": 62.548, "hse06_gap_between_levels_at_gamma_ev": 0.553, "failures": ["It gave no response to a field. Its Born charges missed their sum rule by over 0.1 e an atom, as a stalled run's can, and it is left out."], "structure_from_the_learned_potential": {"cubic_cell_side_angstrom": 11.529, "positions_angstrom": {"N": [[10.45, 4.126, 11.009], [3.237, 9.817, 1.661], [2.789, 7.52, 11.11], [3.244, 4.139, 2.338], [8.324, 2.675, 9.759], [3.148, 6.968, 2.305], [0.926, 8.545, 1.358], [5.566, 11.299, 2.071], [4.7, 1.163, 4.379], [5.691, 5.539, 1.863], [6.593, 7.094, 11.002], [6.676, 7.144, 7.899], [10.644, 1.689, 2.244], [5.524, 8.364, 1.867], [6.59, 1.16, 11.299], [2.668, 5.394, 9.195], [10.535, 1.306, 11.05], [4.602, 9.767, 4.206], [6.188, 4.193, 8.228], [10.197, 7.117, 11.026], [10.763, 9.91, 10.786], [5.231, 4.013, 4.332], [5.622, 2.618, 1.957], [8.305, 11.289, 1.628], [8.576, 8.521, 9.345], [6.525, 4.103, 11.17], [1.313, 2.681, 3.685], [6.397, 9.95, 11.352], [3.153, 1.206, 2.054], [8.429, 2.545, 1.1], [8.5, 5.69, 0.808], [8.25, 8.441, 1.421], [0.923, 11.39, 0.976], [10.503, 9.657, 2.219], [8.317, 5.532, 9.531], [5.111, 6.902, 4.262], [8.487, 9.751, 4.097], [10.529, 6.808, 2.431], [8.614, 1.188, 3.989], [11.214, 8.574, 8.34], [8.648, 11.373, 9.626], [1.152, 2.797, 0.84]], "Si": [[7.465, 1.135, 9.754], [4.817, 1.203, 2.619], [11.435, 8.265, 2.764], [2.243, 11.22, 2.101], [0.415, 4.351, 0.407], [4.78, 9.813, 2.462], [5.658, 5.749, 7.499], [4.994, 4.094, 2.59], [4.884, 5.468, 5.247], [0.413, 0.136, 8.033], [10.599, 8.945, 6.624], [10.995, 11.417, 5.855], [8.633, 8.402, 5.299], [11.523, 9.915, 0.83], [2.211, 5.885, 10.771], [7.304, 4.094, 9.566], [11.12, 2.894, 3.451], [11.474, 5.263, 2.508], [5.695, 0.63, 8.323], [4.712, 8.328, 5.216], [2.276, 2.708, 2.207], [1.392, 9.287, 8.205], [5.54, 9.996, 9.753], [3.578, 6.64, 8.259], [1.553, 10.916, 4.504], [8.821, 9.8, 2.367], [0.819, 8.702, 4.97], [1.231, 2.344, 7.399], [10.251, 8.473, 9.878], [7.823, 10.026, 8.855], [8.601, 11.265, 4.967], [7.049, 10.776, 6.791], [6.748, 2.66, 0.621], [9.36, 7.128, 1.17], [2.802, 3.909, 8.15], [2.572, 8.222, 1.23], [2.324, 5.566, 3.027], [2.026, 3.033, 5.281], [8.942, 1.298, 2.26], [6.633, 8.409, 6.594], [4.953, 2.937, 7.699], [3.357, 8.503, 9.682], [10.355, 11.459, 9.985], [9.444, 2.671, 11.133], [7.522, 7.115, 9.429], [9.706, 2.083, 5.202], [0.098, 1.378, 0.861], [6.745, 11.326, 0.794], [9.453, 5.551, 10.846], [6.787, 5.598, 0.482], [6.701, 8.438, 0.58], [2.552, 7.727, 6.333], [4.439, 2.684, 5.247], [4.901, 6.928, 2.553], [2.523, 5.369, 5.487], [3.99, 11.201, 5.101]]}}, "structure_relaxed_by_dft": {"cubic_cell_side_angstrom": 11.529, "positions_angstrom": {"N": [[10.456, 4.114, 11.028], [3.243, 9.799, 1.687], [2.819, 7.52, 11.116], [3.235, 4.128, 2.369], [8.32, 2.67, 9.78], [3.147, 6.942, 2.327], [0.94, 8.536, 1.355], [5.563, 11.301, 2.089], [4.683, 1.181, 4.385], [5.687, 5.541, 1.873], [6.589, 7.086, 11.016], [6.729, 7.144, 7.891], [10.646, 1.65, 2.251], [5.524, 8.364, 1.895], [6.566, 1.15, 11.299], [2.678, 5.441, 9.12], [10.543, 1.298, 11.045], [4.598, 9.783, 4.239], [6.182, 4.197, 8.244], [10.226, 7.106, 11.022], [10.786, 9.906, 10.759], [5.237, 4.027, 4.326], [5.608, 2.617, 1.953], [8.297, 11.272, 1.606], [8.604, 8.507, 9.364], [6.535, 4.1, 11.18], [1.308, 2.668, 3.709], [6.356, 9.94, 11.375], [3.139, 1.188, 2.066], [8.429, 2.515, 1.095], [8.509, 5.694, 0.808], [8.242, 8.43, 1.409], [0.923, 11.372, 0.962], [10.494, 9.622, 2.169], [8.32, 5.528, 9.547], [5.105, 6.916, 4.285], [8.502, 9.742, 4.074], [10.556, 6.804, 2.417], [8.571, 1.173, 3.961], [11.229, 8.621, 8.314], [8.645, 11.365, 9.663], [1.15, 2.778, 0.858]], "Si": [[7.46, 1.131, 9.757], [4.806, 1.202, 2.628], [11.444, 8.272, 2.762], [2.223, 11.191, 2.113], [0.414, 4.328, 0.44], [4.783, 9.815, 2.497], [5.704, 5.758, 7.5], [4.994, 4.092, 2.593], [4.905, 5.476, 5.25], [0.472, 0.164, 8.007], [10.555, 8.99, 6.609], [11.027, 11.486, 5.8], [8.681, 8.257, 5.156], [11.527, 9.895, 0.801], [2.173, 5.926, 10.689], [7.312, 4.091, 9.574], [11.095, 2.824, 3.495], [11.445, 5.255, 2.525], [5.73, 0.598, 8.258], [4.724, 8.353, 5.263], [2.269, 2.689, 2.227], [1.413, 9.31, 8.208], [5.571, 10.024, 9.749], [3.657, 6.689, 8.252], [1.546, 10.937, 4.46], [8.821, 9.789, 2.354], [0.803, 8.761, 4.947], [0.947, 2.481, 7.367], [10.283, 8.464, 9.864], [7.843, 10.007, 8.871], [8.606, 11.25, 4.94], [7.142, 10.736, 6.82], [6.743, 2.647, 0.623], [9.37, 7.133, 1.172], [2.719, 4.002, 7.994], [2.587, 8.21, 1.243], [2.303, 5.543, 3.034], [2.028, 2.98, 5.305], [8.936, 1.267, 2.253], [6.712, 8.413, 6.563], [4.941, 2.949, 7.717], [3.374, 8.53, 9.687], [10.374, 11.461, 9.95], [9.448, 2.656, 11.142], [7.536, 7.12, 9.443], [9.524, 2.171, 5.237], [0.097, 1.359, 0.858], [6.73, 11.32, 0.801], [9.465, 5.546, 10.852], [6.792, 5.595, 0.491], [6.686, 8.431, 0.594], [2.567, 7.771, 6.38], [4.462, 2.698, 5.247], [4.906, 6.93, 2.582], [2.547, 5.362, 5.597], [3.947, 11.221, 5.17]]}}, "run_times": ["melt and quenches on learned NEPs in LAMMPS, and an anneal on PET-MAD-S 1.6, 6 runs (98 to 102 atoms): 5,790 to 6,108 s each on 4 vCPUs (AMD EPYC).", "r²SCAN+rVV10 relaxation in VASP, 3 runs (98 to 102 atoms): 690 to 1,287 s each on 16 vCPUs (AMD EPYC).", "r²SCAN response to a field in VASP, 3 runs (98 to 102 atoms): 1,799 to 5,830 s each on 16 vCPUs (AMD EPYC).", "r²SCAN response to a field in VASP (again, by damped steps, as the Born charges had missed their sum rule), with no result: 3,641 s on 16 vCPUs (Intel Xeon).", "r²SCAN+rVV10 elastic constants in VASP, 3 runs (98 to 102 atoms): 791 to 1,365 s each on 16 vCPUs (AMD EPYC).", "HSE06 levels in VASP, 3 runs (98 to 102 atoms): 92 to 211 s each on 16 vCPUs (AMD EPYC).", "r²SCAN optical spectrum in VASP, 3 runs (98 to 102 atoms): 409 to 875 s each on 16 vCPUs (AMD EPYC, Intel Xeon).", "r²SCAN response to a field in VASP (again, by damped steps, as the Born charges had missed their sum rule), 2 runs (98 to 102 atoms): 5,314 to 6,019 s each on 16 vCPUs (AMD EPYC).", "r²SCAN+rVV10 force constants in VASP, 2 runs (98 to 102 atoms): 707 to 884 s each on 16 vCPUs (AMD EPYC)."]}